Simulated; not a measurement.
{"formula": "Ni3Pt2", "space_group": "R-3m", "property": "band gap", "method": {"name": "HSE06, without phonons or spin–orbit coupling", "program": "dft", "known_error": "In our tests HSE06 closed several narrow gaps, of up to 0.3 eV, and an optical one of 0.75 eV. A zero can also be false where the real crystal has a lower symmetry."}, "notes": ["The remaining notes are on the crystal's structure and ground state.", "r²SCAN can give a metal moments that are too large, or that the real one lacks, and can choose the wrong order."], "caution": "The crystal's structure or ground state is in some doubt; see the notes after the results.", "values": {"band_gap_eV": 0.0}, "structure": {"cell": {"a": 2.67, "c": 31.325}, "sites": [["Ni", "3a", 0, 0, 0], ["Ni", "6c", 0, 0, 0.1967], ["Pt", "6c", 0, 0, 0.4012]], "relaxed_in": "r²SCAN", "starting_structure": "a calculated one from the Alexandria database"}, "ground_state": {"method": "r²SCAN", "program": "dft", "energy_above_hull_meV_per_atom": 64, "band_gap_eV": 0.0, "band_gap_with_spin_orbit_eV": 0.0, "magnetic_order": "ferromagnetic"}, "notes_on_the_results": {"notes": ["Neither spin has a gap at the Fermi level in HSE06.", "The remaining notes are on the crystal's structure and ground state.", "Another structure of this formula, one from Alexandria in space group P-1, lies 26 meV per atom below the crystal.", "Spin–orbit coupling takes the ground state's density of states at the Fermi level from 0.70 to 1.01 per eV per atom. So large a change may come from a sharp peak, and is then unreliable."]}, "run_times": {"this_property": ["HSE06 single point with band energies (5 atoms, 256 k-points, bands at 7 k-points, spin-polarised): 4.8 min on 16 vCPUs (AMD EPYC).", "HSE06 single point (5 atoms, 256 k-points, spin-polarised): 2.3 min on 16 vCPUs (AMD EPYC).", "Together these used 1.9 vCPU-hours."]}}